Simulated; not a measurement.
{"material": "Ca₀.₅Pb₀.₅Zr₀.₂₅Hf₀.₇₅O₃/SrZrO₃ on SrZrO₃(001)", "family": "junctions of perovskite oxides", "design": {"substrate": "SrZrO3", "face": "001", "first": "Ca0.5Pb0.5Zr0.25Hf0.75O3", "second": "SrZrO3"}, "junction": "Ca₀.₅Pb₀.₅Zr₀.₂₅Hf₀.₇₅O₃/SrZrO₃ on SrZrO₃(001)", "structure": "perovskite", "substrate": "SrZrO₃", "face": "(001)", "method": {"program": "dft", "version": "0.2.0 for most permittivities and relaxations of superlattices", "settings": "PAW at 520 eV. Each layer is relaxed in r²SCAN as a strained bulk crystal. Its band edges are those of a dielectric-dependent hybrid, which is PBE0 with its share of exact exchange set once to the inverse of the layer's electronic permittivity in r²SCAN. r²SCAN adds the shifts from a finer k-mesh and from spin–orbit coupling. The potentials at the atoms of an r²SCAN superlattice line up the two layers, whose middles are held while the interfaces relax, and the barriers are the mean of its two interfaces'."}, "check_against_measurements": {"summary": "The barrier for holes was compared with five measured junctions (Schafranek et al., 2011; Treske et al., 2015; Baniecki et al., 2017; Kim et al., 2019; Hoffmann et al., 2026), which are too few for a verdict. Two of the five are photoemission values that their authors think 0.3 and 0.4 eV too small, and two more junctions were left out since laboratories disagree. Its mean error was 0.58 eV in a value, more than the measured values' mean size of 0.34 eV, and 0.43 eV in a change between two junctions, which beats predicting no change (0.73 eV) only through one of the five. Two barriers calculated as 1.1 eV were measured as 0.16 and 0.30 eV, and one calculated as −0.54 eV as 0.15 eV. HSE06, which hadn't been chosen beforehand, did better on the same five, with 0.37 eV in a value and 0.16 eV in a change. The barrier for electrons did worse than predicting no change, with a mean error of 1.2 eV on six junctions, whose values were derived from valence offsets and gaps, or from tunnelling fits that their authors call underestimates (Kim et al., 2017 and 2019; Cho et al., 2021). Alloys and the gaps are unchecked.", "properties": {"barrier for holes": {"bar": "missed, with too few cases, an error in a change of 0.43 eV, against a bar of 0.35 and 0.73 for predicting no change, and an error in a value of 0.58 eV, against a bar of 0.17", "least_change_taken_as_resolved": "0.75 eV"}}, "failed": {"barrier for electrons": "an error in a change of 0.83 eV, against a bar of 0.13 and 0.27 for predicting no change"}}, "warnings": "An alloy is one small ordered cell, the interfaces are undoped, and the atoms don't vibrate. Whether a layer could be grown, or would relax its strain, separate or take another structure, is untested. Each bulk layer keeps a centre of inversion, so a ferroelectric is calculated unpolarised. The superlattice's free planes can polarise. In five junctions with a titanate, barring their moves in the plane changed the r²SCAN line-up by up to 0.05 eV. Relaxed in the DFT code's r²SCAN, eleven alloys' lattice constants lay from 0.1% below to 0.8% above the interpolated ones, so an alloy's strains can be out by that much. Two B cations in equal amounts are in rock-salt order, whose gap may be far from a random alloy's. The layers share an AO plane at one interface and a BO₂ plane at the other, and the barriers are the mean of the two. Those planes leave no charge even where the cations' valences differ, so any electron gas is left out.", "definitions": "The barrier for electrons is the second layer's conduction edge less the first's, and that for holes is the first's valence edge less the second's. Of the four methods, the last is the result, and the only one that the check against measurements speaks of. The substrate only sets the lattice in the plane. Strain is positive under tension, against a lattice that in an alloy is interpolated linearly between calculated ones.", "barriers_from_the_first_layer_into_the_second_eV": {"r²SCAN": {"electrons": -0.284, "holes": 0.909}, "HSE06": {"electrons": -0.241, "holes": 1.21}, "dielectric-dependent hybrid": {"electrons": -0.138, "holes": 1.363}, "that hybrid with spin–orbit coupling": {"electrons": 0.127, "holes": 1.368}}, "calculated_alignment": "straddling (type I)", "layers": [{"material": "Ca₀.₅Pb₀.₅Zr₀.₂₅Hf₀.₇₅O₃", "is_an_ordered_model_of_an_alloy": true, "strains_along_the_cell_vectors_in_the_plane_percent": [1.34, 1.34], "principal_strains_in_the_plane_percent": [1.34, 1.34], "strain_along_the_growth_percent": -0.86, "mean_bonds_A": {"Zr–O": 2.114, "Hf–O": 2.096}, "mean_B_O_B_angles_degrees": {"in the plane": 153.9, "across the plane": 150.0}, "electronic_permittivity_r2scan": 4.89, "share_of_exact_exchange": 0.205, "orbitals_of_the_edges_r2scan": {"valence": {"O 2p": 0.758, "Pb 6s": 0.231, "Pb 6p": 0.007}, "conduction": {"O 2s": 0.011, "O 2p": 0.033, "Zr 4d": 0.473, "Hf 5d": 0.403, "Pb 6p": 0.074}}, "gap_eV": {"r²SCAN": 3.658, "HSE06": 4.334, "dielectric-dependent hybrid": 4.706, "that hybrid with spin–orbit coupling": 4.43}, "structure_before_relaxing_A": {"symbols": ["O", "O", "O", "O", "O", "O", "O", "O", "O", "O", "O", "O", "Zr", "Hf", "Hf", "Hf", "Ca", "Pb", "Ca", "Pb"], "cell": [[5.812, 0.0, 0.0], [0.0, 5.812, 0.0], [0.0, 0.0, 8.046353]], "positions": [[1.3077, 1.5983, -0.201147], [4.2137, 1.3077, 0.201147], [1.5983, 4.5043, -0.201147], [4.5043, 4.2137, 0.201147], [0.290617, 0.0, 2.011588], [2.615383, 2.906, 2.011588], [1.3077, 1.5983, 4.224323], [4.2137, 1.3077, 3.82203], [1.5983, 4.5043, 4.224323], [4.5043, 4.2137, 3.82203], [-0.290617, 0.0, 6.034765], [3.196617, 2.906, 6.034765], [0.0, 0.0, 0.0], [2.906, 2.906, 0.0], [0.0, 0.0, 4.023177], [2.906, 2.906, 4.023177], [2.906, 0.0, 2.011588], [0.0, 2.906, 2.011588], [2.906, 0.0, 6.034765], [0.0, 2.906, 6.034765]]}, "structure_after_relaxing_A": {"symbols": ["O", "O", "O", "O", "O", "O", "O", "O", "O", "O", "O", "O", "Zr", "Hf", "Hf", "Hf", "Ca", "Pb", "Ca", "Pb"], "cell": [[5.812, 0.0, 0.0], [0.0, 5.812, 0.0], [0.000259, -0.002101, 8.041042]], "positions": [[1.284232, 1.630895, 7.682801], [4.109125, 1.22008, 0.413434], [1.703134, 4.58982, 7.627609], [4.528027, 4.179005, 0.358242], [0.574595, 0.008514, 2.018692], [2.460367, 3.138949, 2.011392], [1.293888, 1.610316, 4.375856], [4.133236, 1.230123, 3.610579], [1.679023, 4.579777, 4.430464], [4.518371, 4.199584, 3.665187], [5.237665, -0.010614, 6.022351], [3.351892, 2.67095, 6.029651], [0.0, 0.0, -0.0], [2.906, 2.906, -0.0], [0.00013, -0.00105, 4.020521], [2.90613, 2.90495, 4.020521], [2.958565, -0.224115, 2.015065], [-0.089837, 2.796385, 2.015164], [2.853694, 0.222015, 6.025977], [0.090096, 3.013515, 6.025878]]}}, {"material": "SrZrO₃", "is_an_ordered_model_of_an_alloy": false, "strains_along_the_cell_vectors_in_the_plane_percent": [0.0, 0.0], "principal_strains_in_the_plane_percent": [0.0, 0.0], "strain_along_the_growth_percent": -0.1, "mean_bonds_A": {"Zr–O": 2.1}, "mean_B_O_B_angles_degrees": {"in the plane": 156.2, "across the plane": 155.5}, "electronic_permittivity_r2scan": 4.25, "share_of_exact_exchange": 0.236, "orbitals_of_the_edges_r2scan": {"valence": {"O 2p": 0.979, "Sr 5s": 0.009}, "conduction": {"O 2p": 0.024, "Zr 4d": 0.976}}, "gap_eV": {"r²SCAN": 4.283, "HSE06": 5.302, "dielectric-dependent hybrid": 5.932, "that hybrid with spin–orbit coupling": 5.925}, "structure_before_relaxing_A": {"symbols": ["O", "O", "O", "O", "O", "O", "O", "O", "O", "O", "O", "O", "Zr", "Zr", "Zr", "Zr", "Sr", "Sr", "Sr", "Sr"], "cell": [[5.812, 0.0, 0.0], [0.0, 5.812, 0.0], [0.0, 0.0, 8.22]], "positions": [[1.3077, 1.5983, -0.205485], [4.2137, 1.3077, 0.205485], [1.5983, 4.5043, -0.205485], [4.5043, 4.2137, 0.205485], [0.290621, 0.0, 2.055], [2.615379, 2.906, 2.055], [1.3077, 1.5983, 4.315485], [4.2137, 1.3077, 3.904515], [1.5983, 4.5043, 4.315485], [4.5043, 4.2137, 3.904515], [-0.290621, 0.0, 6.165], [3.196621, 2.906, 6.165], [0.0, 0.0, 0.0], [2.906, 2.906, 0.0], [0.0, 0.0, 4.11], [2.906, 2.906, 4.11], [2.906, 0.0, 2.055], [0.0, 2.906, 2.055], [2.906, 0.0, 6.165], [0.0, 2.906, 6.165]]}, "structure_after_relaxing_A": {"symbols": ["O", "O", "O", "O", "O", "O", "O", "O", "O", "O", "O", "O", "Zr", "Zr", "Zr", "Zr", "Sr", "Sr", "Sr", "Sr"], "cell": [[5.812, 0.0, 0.0], [0.0, 5.812, 0.0], [0.0, 0.0, 8.211578]], "positions": [[1.249176, 1.657868, 7.889033], [4.155176, 1.248132, 0.322545], [1.656824, 4.563868, 7.889033], [4.562824, 4.154132, 0.322545], [0.433001, 0.10454, 2.052894], [2.472999, 3.01054, 2.052894], [1.249176, 1.657868, 4.428333], [4.155176, 1.248132, 3.783244], [1.656824, 4.563868, 4.428333], [4.562824, 4.154132, 3.783244], [5.378999, -0.10454, 6.158683], [3.339001, 2.80146, 6.158683], [0.0, 0.0, 0.0], [2.906, 2.906, 0.0], [0.0, 0.0, 4.105789], [2.906, 2.906, 4.105789], [2.941757, -0.168638, 2.052894], [-0.035757, 2.737362, 2.052894], [2.870243, 0.168638, 6.158683], [0.035757, 3.074638, 6.158683]]}}], "superlattice": {"thicknesses_A": {"Ca₀.₅Pb₀.₅Zr₀.₂₅Hf₀.₇₅O₃": 22.1, "SrZrO₃": 26.7}, "atoms_held": [1, 3, 6, 8, 11, 14, 17, 20, 23, 26, 29, 31, 34, 36, 39, 42, 45, 48, 51, 53, 56, 59, 63, 66, 70, 73, 76, 79, 82, 85, 89, 92, 95, 98, 102, 105, 108, 111, 115, 118], "structure_before_relaxing_A": {"symbols": ["O", "O", "O", "O", "O", "O", "O", "O", "O", "O", "O", "O", "O", "O", "O", "O", "O", "O", "O", "O", "O", "O", "O", "O", "O", "O", "O", "O", "O", "O", "O", "O", "O", "Zr", "Zr", "Zr", "Hf", "Hf", "Hf", "Hf", "Hf", "Hf", "Hf", "Hf", "Ca", "Ca", "Ca", "Pb", "Pb", "Pb", "Ca", "Ca", "Pb", "Pb", "Pb", "O", "O", "O", "O", "O", "O", "O", "O", "O", "O", "O", "O", "O", "O", "O", "O", "O", "O", "O", "O", "O", "O", "O", "O", "O", "O", "O", "O", "O", "O", "O", "O", "O", "O", "O", "O", "O", "O", "O", "Zr", "Zr", "Zr", "Zr", "Zr", "Zr", "Zr", "Zr", "Zr", "Zr", "Zr", "Zr", "Zr", "Sr", "Sr", "Sr", "Sr", "Sr", "Sr", "Sr", "Sr", "Sr", "Sr", "Sr", "Sr", "Sr"], "cell": [[5.812, 0.0, 0.0], [0.0, 5.812, 0.0], [0.000712, -0.005778, 48.800494]], "positions": [[1.284685, 1.627218, 48.442253], [1.284232, 1.630895, 7.682801], [1.284491, 1.628794, 15.723843], [4.109384, 1.217979, 8.454476], [4.109643, 1.215878, 16.495518], [1.703587, 4.586143, 48.387061], [1.703134, 4.58982, 7.627609], [1.703393, 4.587719, 15.668651], [4.528286, 4.176904, 8.399284], [4.528545, 4.174803, 16.440326], [0.574595, 0.008514, 2.018692], [0.574854, 0.006413, 10.059734], [0.575113, 0.004312, 18.100776], [2.460367, 3.138949, 2.011392], [2.460626, 3.136848, 10.052434], [2.460885, 3.134747, 18.093476], [1.293888, 1.610316, 4.375856], [1.294147, 1.608215, 12.416898], [1.294406, 1.606114, 20.45794], [4.133236, 1.230123, 3.610579], [4.133495, 1.228022, 11.651621], [4.133754, 1.225921, 19.692663], [1.679023, 4.579777, 4.430464], [1.679282, 4.577676, 12.471506], [1.679541, 4.575575, 20.512548], [4.518371, 4.199584, 3.665187], [4.51863, 4.197483, 11.706229], [4.518889, 4.195382, 19.747271], [5.237665, 5.801386, 6.022351], [5.237924, 5.799285, 14.063393], [3.351892, 2.67095, 6.029651], [3.352151, 2.668849, 14.070693], [3.35241, 2.666748, 22.111735], [-0.0, -0.0, -0.0], [0.000259, 5.809899, 8.041042], [0.000518, 5.807798, 16.082084], [2.906259, 2.903899, 8.041042], [2.906518, 2.901798, 16.082084], [0.00013, 5.81095, 4.020521], [0.000389, 5.808849, 12.061563], [0.000648, 5.806748, 20.102605], [2.90613, 2.90495, 4.020521], [2.906389, 2.902849, 12.061563], [2.906648, 2.900748, 20.102605], [2.958565, 5.587885, 2.015065], [2.958824, 5.585784, 10.056107], [2.959083, 5.583683, 18.097149], [5.722163, 2.796385, 2.015164], [5.722422, 2.794284, 10.056206], [5.722681, 2.792183, 18.097248], [2.853694, 0.222015, 6.025977], [2.853953, 0.219914, 14.067019], [0.090096, 3.013515, 6.025878], [0.090355, 3.011414, 14.06692], [0.090614, 3.009313, 22.107962], [1.249888, 1.65209, 23.843215], [1.249888, 1.65209, 32.054793], [1.249888, 1.65209, 40.266371], [4.155888, 1.242354, 24.488305], [4.155888, 1.242354, 32.699883], [4.155888, 1.242354, 40.911461], [4.155176, 1.248132, 0.322545], [1.657536, 4.55809, 23.843215], [1.657536, 4.55809, 32.054793], [1.657536, 4.55809, 40.266371], [4.563536, 4.148354, 24.488305], [4.563536, 4.148354, 32.699883], [4.563536, 4.148354, 40.911461], [4.562824, 4.154132, 0.322545], [0.433713, 0.098762, 26.218654], [0.433713, 0.098762, 34.430232], [0.433713, 0.098762, 42.64181], [2.473711, 3.004762, 26.218654], [2.473711, 3.004762, 34.430232], [2.473711, 3.004762, 42.64181], [1.249888, 1.65209, 28.594093], [1.249888, 1.65209, 36.805671], [1.249888, 1.65209, 45.017249], [4.155888, 1.242354, 27.949004], [4.155888, 1.242354, 36.160582], [4.155888, 1.242354, 44.37216], [1.657536, 4.55809, 28.594093], [1.657536, 4.55809, 36.805671], [1.657536, 4.55809, 45.017249], [4.563536, 4.148354, 27.949004], [4.563536, 4.148354, 36.160582], [4.563536, 4.148354, 44.37216], [5.379711, 5.701682, 22.112865], [5.379711, 5.701682, 30.324443], [5.379711, 5.701682, 38.536021], [5.379711, 5.701682, 46.747599], [3.339713, 2.795682, 30.324443], [3.339713, 2.795682, 38.536021], [3.339713, 2.795682, 46.747599], [0.000712, 5.806222, 24.16576], [0.000712, 5.806222, 32.377338], [0.000712, 5.806222, 40.588916], [2.906712, 2.900222, 24.16576], [2.906712, 2.900222, 32.377338], [2.906712, 2.900222, 40.588916], [2.906, 2.906, 0.0], [0.000712, 5.806222, 28.271549], [0.000712, 5.806222, 36.483127], [0.000712, 5.806222, 44.694705], [2.906712, 2.900222, 28.271549], [2.906712, 2.900222, 36.483127], [2.906712, 2.900222, 44.694705], [2.942469, 5.637584, 26.218654], [2.942469, 5.637584, 34.430232], [2.942469, 5.637584, 42.64181], [5.776955, 2.731584, 26.218654], [5.776955, 2.731584, 34.430232], [5.776955, 2.731584, 42.64181], [2.870955, 0.16286, 22.112865], [2.870955, 0.16286, 30.324443], [2.870955, 0.16286, 38.536021], [2.870955, 0.16286, 46.747599], [0.036469, 3.06886, 30.324443], [0.036469, 3.06886, 38.536021], [0.036469, 3.06886, 46.747599]]}, "structure_after_relaxing_A": {"symbols": ["O", "O", "O", "O", "O", "O", "O", "O", "O", "O", "O", "O", "O", "O", "O", "O", "O", "O", "O", "O", "O", "O", "O", "O", "O", "O", "O", "O", "O", "O", "O", "O", "O", "Zr", "Zr", "Zr", "Hf", "Hf", "Hf", "Hf", "Hf", "Hf", "Hf", "Hf", "Ca", "Ca", "Ca", "Pb", "Pb", "Pb", "Ca", "Ca", "Pb", "Pb", "Pb", "O", "O", "O", "O", "O", "O", "O", "O", "O", "O", "O", "O", "O", "O", "O", "O", "O", "O", "O", "O", "O", "O", "O", "O", "O", "O", "O", "O", "O", "O", "O", "O", "O", "O", "O", "O", "O", "O", "O", "Zr", "Zr", "Zr", "Zr", "Zr", "Zr", "Zr", "Zr", "Zr", "Zr", "Zr", "Zr", "Zr", "Sr", "Sr", "Sr", "Sr", "Sr", "Sr", "Sr", "Sr", "Sr", "Sr", "Sr", "Sr", "Sr"], "cell": [[5.812, 0.0, 0.0], [0.0, 5.812, 0.0], [0.000712, -0.005778, 48.800494]], "positions": [[1.226127, 1.637717, 48.416736], [1.284232, 1.630895, 7.682801], [1.276421, 1.639629, 15.721438], [4.109384, 1.217979, 8.454476], [4.110983, 1.217958, 16.495343], [1.614223, 4.518383, 48.411527], [1.703134, 4.58982, 7.627609], [1.711092, 4.59915, 15.673426], [4.528286, 4.176904, 8.399284], [4.530174, 4.176552, 16.441251], [0.565959, -0.032801, 2.020327], [0.574854, 0.006413, 10.059734], [0.571922, 0.053905, 18.091118], [2.465489, 3.145127, 2.019134], [2.460626, 3.136848, 10.052434], [2.449292, 3.119442, 18.078499], [1.296458, 1.606508, 4.374686], [1.294147, 1.608215, 12.416898], [1.27842, 1.609334, 20.430484], [4.121774, 1.216134, 3.617223], [4.133495, 1.228022, 11.651621], [4.127642, 1.240707, 19.715509], [1.678701, 4.575565, 4.432982], [1.679282, 4.577676, 12.471506], [1.61031, 4.526102, 20.432202], [4.524138, 4.194037, 3.660351], [4.51863, 4.197483, 11.706229], [4.452282, 4.246634, 19.754263], [5.236717, 5.786805, 6.022429], [5.237924, 5.799285, 14.063393], [3.354855, 2.673105, 6.031825], [3.352151, 2.668849, 14.070693], [3.294839, 2.785321, 22.125501], [-0.002983, 0.019948, 0.002235], [0.000259, 5.809899, 8.041042], [0.000356, 5.803106, 16.0751], [2.906259, 2.903899, 8.041042], [2.911121, 2.90164, 16.079272], [-0.003972, 5.826047, 4.021255], [0.000389, 5.808849, 12.061563], [0.001155, 5.773242, 20.086047], [2.911509, 2.899522, 4.024956], [2.906389, 2.902849, 12.061563], [2.889426, 2.892611, 20.088383], [2.9518, 5.573617, 2.032425], [2.958824, 5.585784, 10.056107], [2.957122, 5.576189, 18.08591], [5.739399, 2.873741, 1.986751], [5.722422, 2.794284, 10.056206], [5.732244, 2.755112, 18.107823], [2.853182, 0.220491, 6.025424], [2.853953, 0.219914, 14.067019], [0.097213, 3.032063, 6.022832], [0.090355, 3.011414, 14.06692], [0.073033, 2.83802, 22.152467], [1.263299, 1.650928, 23.892646], [1.249888, 1.65209, 32.054793], [1.248239, 1.652585, 40.267125], [4.179274, 1.26851, 24.525318], [4.155888, 1.242354, 32.699883], [4.153822, 1.241164, 40.910052], [4.053133, 1.153061, 0.360971], [1.694803, 4.593503, 23.908311], [1.657536, 4.55809, 32.054793], [1.657195, 4.558273, 40.265979], [4.541212, 4.182464, 24.548153], [4.563536, 4.148354, 32.699883], [4.562747, 4.147367, 40.910134], [4.537276, 4.145462, 0.296819], [0.43496, 0.111685, 26.230172], [0.433713, 0.098762, 34.430232], [0.431313, 0.094906, 42.640796], [2.469213, 2.99145, 26.235436], [2.473711, 3.004762, 34.430232], [2.473331, 3.004923, 42.640467], [1.25116, 1.650054, 28.605219], [1.249888, 1.65209, 36.805671], [1.249961, 1.648575, 45.010099], [4.158297, 1.241673, 27.964731], [4.155888, 1.242354, 36.160582], [4.155986, 1.243741, 44.358636], [1.659882, 4.558156, 28.601439], [1.657536, 4.55809, 36.805671], [1.648239, 4.54925, 45.014638], [4.566106, 4.144987, 27.95695], [4.563536, 4.148354, 36.160582], [4.558215, 4.149071, 44.375186], [5.390464, 5.890969, 22.1258], [5.378038, 5.698654, 30.329383], [5.379711, 5.701682, 38.536021], [5.364599, 5.706741, 46.747443], [3.342464, 2.79517, 30.330621], [3.339713, 2.795682, 38.536021], [3.351238, 2.777689, 46.746675], [0.000693, 5.765825, 24.183359], [0.000712, 5.806222, 32.377338], [-0.000547, 5.80619, 40.588887], [2.924061, 2.898697, 24.19583], [2.906712, 2.900222, 32.377338], [2.906162, 2.899792, 40.587333], [2.873011, 2.884921, -0.018799], [0.001154, 5.802823, 28.279963], [0.000712, 5.806222, 36.483127], [-0.004472, 5.811171, 44.694762], [2.907999, 2.899688, 28.282017], [2.906712, 2.900222, 36.483127], [2.905375, 2.895677, 44.69054], [2.938136, 5.644162, 26.232695], [2.942469, 5.637584, 34.430232], [2.938659, 5.635618, 42.638956], [5.779973, 2.710401, 26.238794], [5.776955, 2.731584, 34.430232], [5.77633, 2.733914, 42.640301], [2.875156, 0.126058, 22.118884], [2.872218, 0.163736, 30.329185], [2.870955, 0.16286, 38.536021], [2.864302, 0.146366, 46.747227], [0.035638, 3.067722, 30.329435], [0.036469, 3.06886, 38.536021], [0.034864, 3.094732, 46.719639]]}}, "run_times": ["r²SCAN relaxation of a strained layer in the DFT code, 4 runs (20 atoms): 45 to 133 s each on 16 vCPUs (AMD EPYC, Intel Xeon).", "r²SCAN bands and permittivity of a strained layer in the DFT code, 2 runs (20 atoms): 98 to 251 s each on 16 vCPUs (Intel Xeon).", "r²SCAN, HSE06, dielectric-dependent hybrid and spin–orbit levels of a strained layer in the DFT code, 2 runs (20 atoms): 235 to 483 s each on 16 vCPUs (Intel Xeon).", "r²SCAN relaxation of the superlattice (120 atoms): 232 s on 16 vCPUs (AMD EPYC)."]}